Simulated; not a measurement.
{"formula": "MgGe2O5", "space_group": "P-1", "property": "point defect", "of": {"defect": "Mg vacancy"}, "method": {"name": "HSE06 supercell at one k-point, with the atoms held where r²SCAN left them after a search in PBEsol, and corrected for its size", "program": "VASP 6.6.1, with our DFT code for the band gap and the permittivities, and pydefect 0.10.1 for the correction", "known_error": "This sort of defect wasn't checked systematically, but donors' levels deeper than 0.1 eV were 0.3 eV from measured ones on average, and anion vacancies' 0.5 eV; it binds localised holes less deeply than our study in r²SCAN, by up to 2 eV in the widest gaps."}, "notes": ["Charges from +4 to −2 were calculated, in a supercell of 80 atoms whose images lie 9.6 Å apart. There, at one mean-value k-point, away from Γ, VASP relaxed 54 defect structures with PBEsol, and then, with r²SCAN, the best at each charge that the defect held. A relaxation stops, often at its first step in the second functional, once it is predicted to gain under 4 meV more in the first or 8 meV in the second, and that gain is counted. One that runs out of steps may have up to 50 meV left. The size correction (after Kumagai and Oba) uses a static permittivity of 10.5 to 12.9 by axis.", "At a charge of 0 or above, the vacancy's holes can bond the anions around it in many ways. So further starting structures brought those anions together, or moved one towards the empty site. The most promising new structures, if any, were also relaxed in r²SCAN, and count where it finds them clearly lower. A still lower one isn't ruled out.", "Each charge's spin was chosen at a k-point that splits degenerate levels, and in PBEsol unless another came close there, so a higher one may be the true one. Only the nearest neighbours are listed, so longer bonds may be left out.", "The remaining notes are on the crystal's structure and ground state.", "The gap in r²SCAN is typically 20 to 30% too narrow, by our tests."], "caution": "Some of these results are doubtful; see the notes after them.", "structure": {"cell": {"a": 5.081, "b": 5.491, "c": 6.727, "alpha": 105.87, "beta": 97.64, "gamma": 111.55}, "sites": [["Mg", "2i", 0.3628, 0.7321, 0.2604], ["Ge", "1a", 0, 0, 0], ["Ge", "1b", 0, 0, 0.5], ["Ge", "2i", 0.3083, 0.678, 0.7593], ["O", "2i", 0.0087, 0.356, 0.1507], ["O", "2i", 0.1215, 0.9542, 0.2504], ["O", "2i", 0.2847, 0.8559, 0.5776], ["O", "2i", 0.3122, 0.359, 0.6218], ["O", "2i", 0.408, 0.1965, 0.0045]], "relaxed_in": "r²SCAN", "starting_structure": "a guess, made by putting other elements into another crystal's structure, and relaxing or resizing it with learned potentials"}, "values": {"host_band_gap_eV": 4.66, "stable_charges": null, "transition_levels": [{"charges": "+2/-1", "above_valence_band_eV": null, "below_conduction_band_eV": null}, {"charges": "-1/-2", "above_valence_band_eV": 1.59, "below_conduction_band_eV": 3.07}]}, "ground_state": {"method": "r²SCAN", "program": "our DFT code", "energy_above_hull_meV_per_atom": 33, "magnetic_order": "none"}, "notes_on_the_results": {"notes": ["VASP then ran HSE06 on five of the defect's structures and on the perfect cell, with the atoms held. Those are the states that were stable in r²SCAN or might become so, and the hybrid hasn't tested any other charge. The valence-band top is the perfect cell's highest level, moved by r²SCAN's step from its k-point to the true top, and the gap of 4.7 eV is HSE06's by our DFT code.", "As the Fermi level rises through the gap, the defect's charge seems to go from +2 to −1, then −2. (+2/−1) isn't settled: at a charge of +1, a further electron may well be held like the one before it, but this method can't show by how much. The charge of +2 may not be stable at all, since the state at a charge of 0 may lie lower. The charge of −1 may not be stable at all, since the state at a charge of +1 may lie lower. (−1/−2) lies 1.59 eV above the valence-band top and 3.07 eV below the conduction-band bottom.", "Counting from the valence-band top, the study from r²SCAN's energies, in the same gap, has (+2/−1) unsettled at 0.98 eV; (−1/−2) at 2.07 eV. That study's energy at a charge of −1 isn't plain r²SCAN's, whose self-interaction tends to spread a carrier. The trapped hole's energy is taken from its orbital, as calculated in the same structure without that carrier. Not all of that study's levels are settled.", "At a charge of −2, its 6 nearest O (at first 2.02 to 2.30 Å away) move about 0.1 Å outwards. At a charge of −1, with one unpaired electron and 77% of the atoms' spin on one O, its 6 nearest O (at first 2.02 to 2.30 Å away) move about 0.1 Å outwards. At a charge of +2, with two unpaired electrons and 93% of the atoms' spin on two O, one O atom nearby moves 2.1 Å, into the empty site, and then has 1 O at 1.23 Å.", "At a charge of +2, HSE06 leaves a force of 1.7 eV/Å, net of any in the perfect cell, on an atom, so that state might gain up to some tenths of an eV by relaxing. With self-interaction taken out, the study in r²SCAN traps a hole 2.07 eV from the valence-band top, at a charge of −1. Methods can differ by half an eV or more on such a carrier, even on one structure.", "These further numbers aren't settled. By HSE06's own states, at +3, +2, −1 and −2, (+2/−1) lies 1.20 eV above the valence-band top.", "The study in r²SCAN has these doubts, which the hybrid hasn't tested. With the Fermi level at the valence-band top, Ge on Mg's site and a distant vacancy of Ge together cost 2.6 eV less, so there this vacancy may turn into such a pair.", "HSE06 often makes so wide a gap too narrow, by a few tenths of an eV or, in the widest, by over 2 eV, so levels may lie further from one edge or both than is given, and one just inside the true gap may be missed.", "The remaining notes are on the crystal's structure and ground state.", "Learned potentials relaxed some other structures of this formula and put them higher, and DFT didn't calculate them, so one may still be lower."]}, "run_times": {"this_property": ["Our DFT code, r²SCAN single point (16 atoms, 60 k-points): 7 s on 4 vCPUs (AMD EPYC).", "Our DFT code, HSE06 single point with band energies (16 atoms, 48 k-points, bands at 1 k-point): 63 s on 16 vCPUs (AMD EPYC).", "Our DFT code, r²SCAN single point with band energies (16 atoms, 120 k-points, bands at 4 k-points): 7 s on 16 vCPUs (AMD EPYC).", "Our DFT code, r²SCAN DFPT Γ-point phonons, permittivity and Born charges with their ground state (16 atoms, 60 k-points, further k-points of its own for the field's response): 37 s on 16 vCPUs (AMD EPYC).", "pydefect, finite-size charge corrections, 52 runs: 2 to 4 s each on 4 vCPUs, summing to 2.1 min.", "Its runs, timed or not, include those on the perfect crystal, and the semilocal search for the defect's structures."]}}